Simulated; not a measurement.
{"formula": "ZnBeTe2", "space_group": "Pmn2_1", "property": "large polarons", "method": {"name": "r²SCAN+rVV10, by Fröhlich's model and Feynman's solution of it, from the band masses, the Born charges and the vibrations at Γ, with the response to a field in r²SCAN", "program": "dft", "known_error": "In our tests on six simple semiconductors and halides, the electrons' coupling lay within 20% of the value that follows from measurements in five (listed by Devreese, arXiv:cond-mat/0004497) and was half of it in CuCl (whose measured phonon we took from memory), and holes, edges of d or f bands and compounds of Pb, Bi or Po weren't tested."}, "notes": ["Spin–orbit coupling is left out. Where an edge is made of the levels of Te, other than s levels, it can change that carrier's mass severalfold, and the other values change with the mass.", "Masses are in electron masses, at the polar phonons' energy from each band edge, and α is the Fröhlich coupling. The model leaves out short-range forces, which can trap a carrier whatever its α.", "The remaining notes are on the crystal's structure and ground state.", "The gap in r²SCAN+rVV10 is typically 20 to 30% too narrow, by our tests.", "With spin–orbit coupling a gap in r²SCAN+rVV10 is usually too narrow, so it needn't be nearer the real one than the gap without."], "structure": {"cell": {"a": 4.134, "b": 8.298, "c": 5.859}, "sites": [["Zn", "2a", 0, 0.1342, 0], ["Be", "2a", 0, 0.6169, 0.0014], ["Te", "2a", 0, 0.3887, 0.2672], ["Te", "2a", 0, 0.8625, 0.229]], "relaxed_in": "r²SCAN+rVV10", "starting_structure": "a calculated one from the Alexandria database"}, "values": {"electron_frohlich_coupling": 0.419, "electron_polaron_binding_meV": 14, "electron_polaron_mass_m_e": 0.42, "hole_frohlich_coupling": 0.411, "hole_polaron_binding_meV": 14, "hole_polaron_mass_m_e": 0.41, "mean_longitudinal_polar_phonon_meV": 34}, "ground_state": {"method": "r²SCAN+rVV10", "program": "dft", "energy_above_hull_meV_per_atom": 13, "magnetic_order": "none"}, "notes_on_the_results": {"notes": ["ε∞ is 7.38 and ε₀ is 9.31, and 1/ε∞ − 1/ε₀, as a mean over directions, is 0.0282. The longitudinal polar modes that screen most lie between 24 and 58 meV.", "Electrons, at Γ: the conductivity mass is 0.38, and α uses ⟨√m⟩² = 0.51. Summed over the polar modes, α is 0.42, and with a mean phonon of 34 meV the length √(ħ/2mω) is 14.9 Å. The polaron is bound by 14.2 meV, and its mass is 0.42. With the band's anisotropy, the coupling adds to the polaron's mass, to first order, as α = 0.55 would in a round band. By direction and band, the masses run from about 0.19 to 3.7 or more, so one mass stands for them only roughly.", "Holes, at Γ: the conductivity mass is 0.37, and α uses ⟨√m⟩² = 0.50. Summed over the polar modes, α is 0.41, and with a mean phonon of 34 meV the length √(ħ/2mω) is 15.1 Å. The polaron is bound by 13.9 meV, and its mass is 0.41. With the band's anisotropy, the coupling adds to the polaron's mass, to first order, as α = 0.60 would in a round band. By direction and band, the masses run from about 0.13 to 6.2 or more, so one mass stands for them only roughly.", "Each band within 0.12 eV of an edge is calculated out to 0.4 Å⁻¹ from it, and interpolated smoothly between the calculated directions. The conductivity mass is from the carriers' mean squared speed in those bands, by Boltzmann's weights. Their kT is set to two fifths of the phonons' energy, so that a parabolic band's current would be carried at that energy.", "For the coupling and the range of masses, a band is taken as a parabola in each direction, which understates α and the polaron's mass where it flattens further out. Where it doesn't reach the phonons' energy, the parabola is fitted where it comes nearest to that, and is rough. In the coupling, a split-off band counts by its Boltzmann factor at 300 K, or is left out if it's over 0.04 eV away and flat in some direction. A polaron's mass is the conductivity mass times the factor that Feynman's whole solution gives for the ellipsoid that best fits its band."]}, "run_times": {"this_property": ["r²SCAN+rVV10 finite-difference Γ-point phonons with their ground state (8 atoms, 80 k-points): 52 s on 16 vCPUs (AMD EPYC).", "r²SCAN DFPT permittivity and Born charges with their ground state (8 atoms, 80 k-points, 350-point k-mesh for the density and further k-points of its own for the field's response): 47 s on 16 vCPUs (AMD EPYC).", "r²SCAN+rVV10 single point with band energies, 5 runs (8 atoms, 48 k-points): from 10 s (bands at 14 k-points) to 42 s (bands at 169 k-points) on 4 vCPUs, summing to 91 s.", "Together these used 32 vCPU-minutes."]}}